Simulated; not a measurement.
{"formula": "HgMnI3", "space_group": "P-1", "property": "magnetic ordering temperature, exchange couplings and magnons", "method": {"name": "r²SCAN+U+rVV10 (U = 1.7 eV on Mn) fit to collinear orders' energies, with a classical Monte Carlo", "program": "The DFT code and UppASD 6.0.2", "known_error": "On oxides and fluorides with a U it was mostly too low, and came within a quarter of the measured ordering temperature for 7 of 9 in our first test but only 1 of 11 in a second, where it gave 0.1 to 2 times the measured one, and it was far too high for a ferromagnetic iodide."}, "notes": ["These values belong to the calculated collinear order, which may well not be the real one, and another order would have others.", "The couplings are from the energies of collinear orders, with the relaxed crystal held. 17 runs were made, in cells of up to 20 atoms. The k-meshes have 16 to 36 points.", "The Curie–Weiss temperature is much rougher than an ordering temperature, and can have the wrong sign where couplings compete.", "A coupling's neighbours are the number of such pairs that an atom of its first site has, on average.", "With the same couplings, quantum spins S would have mean-field and Curie–Weiss temperatures (S + 1)/S times as large as these classical ones.", "With a U the couplings and magnons may still be too strong. Classical spins order too low, which can hide that in the temperature.", "The values leave out spin–orbit coupling.", "The remaining notes are on the crystal's structure and ground state.", "In our tests on five chlorides and bromides, the gap in r²SCAN with a U was up to 1.5 eV too narrow.", "r²SCAN+U+rVV10 can choose the wrong magnetic order, or give one to a crystal that really has none."], "caution": "Some of these results are doubtful; see the notes after them.", "structure": {"cell": {"a": 6.686, "b": 7.861, "c": 7.945, "alpha": 92.08, "beta": 90.79, "gamma": 114.28}, "sites": [["Hg", "2i", 0.1345, 0.4961, 0.1193], ["Mn", "2i", 0.3608, 0.0325, 0.8175], ["I", "2i", 0.1074, 0.7593, 0.6003], ["I", "2i", 0.2468, 0.0023, 0.1498], ["I", "2i", 0.4414, 0.3884, 0.7349]], "relaxed_in": "r²SCAN+U+rVV10 (U = 1.7 eV on Mn)", "starting_structure": "a calculated one from the Alexandria database"}, "values": {"neel_temperature_K": null, "mean_field_temperature_K": null, "curie_weiss_temperature_K": -96, "model_keeps_the_order": null, "magnon_bandwidth_meV": null, "mean_spins_with_what_they_induce_μB": {"Mn": 5.0}, "chief_couplings": [{"pair": "Mn–Mn", "distance_Å": 3.59, "neighbours": 1, "spins": "opposed", "J_meV": -20.7}, {"pair": "Mn–Mn", "distance_Å": 5.51, "neighbours": 1, "spins": "parallel", "J_meV": -1.4}, {"pair": "Mn–Mn", "distance_Å": 6.69, "neighbours": 2, "spins": "opposed", "J_meV": -1.2}, {"pair": "Mn–Mn", "distance_Å": 6.79, "neighbours": 1, "spins": "parallel", "J_meV": -0.3}]}, "ground_state": {"method": "r²SCAN+U+rVV10", "program": "dft", "energy_above_hull_meV_per_atom": 65, "magnetic_order": "antiferromagnetic"}, "notes_on_the_results": {"notes": ["They are fitted to E = −Σ J e·e over pairs of unit vectors, so a positive J favours parallel spins. There are 6 couplings, out to 7.3 Å, which take in those of longer bonds. Of the couplings, 2 are too small to tell from none, and taken as none. The fit misses the energies by 0.18 meV per spin, where those energies span 23 meV per spin.", "All of one atom's couplings add up to: Mn +21.3 meV. In such a sum each counts as positive where it favours this order. In the model, parallel spins lie 23 meV per spin above this order, with the structure held.", "Cooled in UppASD, the model ends in a spiral or canted state, 0.30 meV per spin below this order. That gain is 2.7% of the cooled state's energy. In that state the Mn–Mn pairs at 6.79 Å that are parallel in this order have a mean cosine of −1.00. The gain is under twice what the fit misses its own energies by, so it doesn't show which state is really lower.", "In a classical Monte Carlo (UppASD) the cooled state orders at 4.2 K, against 85 K in mean field. Since that state isn't the collinear order that was calculated, neither of its temperatures is given as a value. In one direction its order has next to no stiffness, since its layers or chains are hardly coupled or since couplings cancel, and a lone layer or chain of such spins never quite orders. So the Monte Carlo's figure is only an estimate: the temperature at which the order spreads across the finite sample that was simulated, or across one of its layers. Whether and where the real crystal orders would depend on its anisotropy and on quantum fluctuations, which are left out.", "The remaining notes are on the crystal's structure and ground state.", "The crystal's relaxation moved far from the starting structure.", "The crystal's relaxation began in space group P1 with 10 atoms in the primitive cell, and ended within 0.03 Å of the higher symmetry of space group P-1."]}, "run_times": {"this_property": ["r²SCAN+U+rVV10 single point, 17 runs (spin-polarised): from 17 s (10 atoms, 36 k-points) to 51 s (20 atoms, 18 k-points) on 16 vCPUs (Intel Xeon), summing to 9.1 min.", "UppASD, classical Heisenberg Monte Carlo temperature scan with the model's ground state (4 spins and 10 couplings per cell, supercells of some thousands of spins): 2.1 min on 16 vCPUs (AMD EPYC).", "Together these used 3.0 vCPU-hours."]}}